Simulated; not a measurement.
{"formula": "CrGeO4", "space_group": "Cmmm", "property": "magnetic ground state among collinear orders", "method": {"name": "r²SCAN+U (U = 1 eV on Cr)", "program": "dft", "known_error": "On oxides and halides with a U in our tests, it told rightly whether a magnet has a net moment or is an antiferromagnet in 158 of 184, missed measured ordered moments by 0.3 μB on average, and gave an order to 10 of 11 that really have none. Its competing phases and elements may have used any of our builds. Put on one zero, their energies agreed within 0.13 meV per atom in nine of ten, but about one magnetic run in fifty ended in another state."}, "notes": ["The moments are spins alone, and a site's is that within a sphere whose radius is about 0.4 of its atom's shortest bond.", "A label such as O1 counts that element's sites, in the structure's order.", "The polarisation is averaged over about 0.1 eV."], "caution": "Some of these results are doubtful; see the notes after them.", "values": {"magnetic_order": "ferromagnetic", "kind_of_order_is_decided_in_this_method": true, "net_moment_μB_per_formula_unit": 2.0, "magnetisation_T": 0.41, "site_moments_μB": {"Cr": 1.91, "O1": -0.14}, "spin_polarisation_at_fermi_level_percent": 100, "whole_band_gap_of_the_insulating_spin_eV": 2.71, "list_of_orders": [{"order": "parallel spins", "energy_meV_per_magnetic_atom": 0}, {"order": "spins opposed in none of the Cr–Cr pairs at 2.88 Å and 1/4 at 4.44 Å", "energy_meV_per_magnetic_atom": 13.2}, {"order": "spins opposed in none of the Cr–Cr pairs at 2.88 Å and half at 4.44 Å", "energy_meV_per_magnetic_atom": 24}, {"order": "spins opposed in none of the Cr–Cr pairs at 2.88 Å and all at 4.44 Å", "energy_meV_per_magnetic_atom": 63}, {"order": "spins opposed in all of the Cr–Cr pairs at 2.88 Å and all at 4.44 Å", "energy_meV_per_magnetic_atom": 87}]}, "structure": {"cell": {"a": 6.276, "b": 6.292, "c": 2.88}, "sites": [["Cr", "2a", 0, 0, 0], ["Ge", "2c", 0.5, 0, 0.5], ["O", "4h", 0.1958, 0, 0.5], ["O", "4i", 0, 0.3077, 0]], "relaxed_in": "r²SCAN+U (U = 1 eV on Cr)", "starting_structure": "a calculated one from the Open Quantum Materials Database"}, "ground_state": {"method": "r²SCAN+U", "program": "dft", "energy_above_hull_meV_per_atom": 35}, "notes_on_the_results": {"notes": ["By their coarse meshes of k-points, the list's energies can be several meV off.", "Another structure of this formula, one from Alexandria in space group I4_1md, lies 13 meV per atom below the crystal.", "This is the lowest state found from 14 collinear starts. The list's distances and energies, per Cr, are from rougher runs with fewer k-points, on the structure relaxed from parallel spins. An order that turns over less often, as with two layers up and two down, or unevenly, as with one spin in four, lies closer to parallel spins, at +13.2 meV per Cr in the rougher runs, but isn't counted as the best other state. The list leaves out further states, from +92 up.", "The electrons with a U may settle in several states, and this is the lowest that a search found in this cell.", "It is a half-metal, with its gap in the minority spin.", "The crystal comes out as a metal with its U, which suits insulators: a U favours moments, and an order of charges or orbitals that would open a gap can be missed."]}}